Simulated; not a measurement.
{"formula": "RbAcAu2Sb2", "space_group": "P-3m1", "property": "optical response and colour of a metal", "method": {"name": "r²SCAN+rVV10", "program": "dft", "known_error": "In our tests on 21 metals, its reflectance near 633 nm missed the measured one by 4 percentage points in the median, but by 19 to 28 in copper, TiN and AuAl₂, and in an earlier test by 38 in VN."}, "notes": ["The spectrum is that of independent particles, without local fields or spin–orbit coupling. The free electrons' damping isn't calculated, but taken as 0.1 eV. The transitions between bands are smeared by 0.1 eV, and their lifetimes, which would smooth peaks and dips, are left out.", "A reflectance is a flat surface's at normal incidence, and the colour is that of its mirror reflection in daylight. They and ε are means over polarisations. The film is free-standing and has that mean ε, and the sunlight is AM1.5G. The sphere is far smaller than the wavelength, and a value for a range is a mean over photon energy. The dip is the lowest clear local minimum from 390 to 750 nm, and its place is only rough.", "r²SCAN+rVV10 puts the filled d bands of Au too high, so any transitions from them begin too low, in a true metal by some tenths of an eV.", "The lowest plasmon is taken as the first energy at which ε₁ rises through zero with an ε₂ under 2, or under 5 if that zero is sharp. The strongest peak of energy loss can lie far higher. Over 8 eV ε₁ often grazes zero, so the plasmon can be many eV wide, and another zero could have counted. Its energy hasn't been tested against measurement."], "structure": {"cell": {"a": 4.728, "c": 9.601}, "sites": [["Rb", "1a", 0, 0, 0], ["Ac", "1b", 0, 0, 0.5], ["Au", "2d", "1/3", "2/3", 0.2888], ["Sb", "2d", "1/3", "2/3", 0.7294]], "relaxed_in": "r²SCAN+rVV10", "starting_structure": "a calculated one from the Alexandria database"}, "values": {"unscreened_plasma_energy_of_free_electrons_eV": 1.65, "least_unscreened_plasma_energy_over_polarisations_eV": 0.16, "polarisation_of_plasmon_and_onset": "across c", "lowest_plasmon_eV": 11.44, "interband_onset_eV": null, "reflectance_percent": {"450 nm": 39, "550 nm": 34, "633 nm": 45, "650 nm": 46}, "permittivity_at_633_nm": {"ε1": 1.8, "ε2": 14}, "dip_in_reflectance": {"wavelength_nm": 510, "reflectance_percent": 31}, "interband_ε2": {"0.5 eV": 14, "0.75 eV": 11, "1 eV": 6.1, "1.25 eV": 8.8, "1.5 eV": 12, "2 eV": 12, "3 eV": 14, "5 eV": 6.1}, "colour_CIELAB": {"L*": 66, "a*": 12, "b*": -3, "C*": 12}, "sunlight_absorbed_by_an_opaque_piece_percent": 60, "daylight_through_a_10_nm_film_percent": 46, "width_of_hyperbolic_range_eV": 0.0, "absorption_of_a_small_sphere_in_water_um2_per_um3": {"400 to 700 nm": 12, "700 to 1350 nm": 3.1}, "mean_interband_ε2_from_800_to_2500_nm": 10}, "ground_state": {"method": "r²SCAN+rVV10", "program": "dft", "energy_above_hull_meV_per_atom": 0, "magnetic_order": "none"}, "notes_on_the_results": {"notes": ["The free electrons' plasma energy is 1.65 eV (2.0 across c and 0.2 along c). The plasmon is given for light polarised across c, where the crystal conducts best. That polarisation's ε₁ first rises through zero at 0.32 eV, but with an ε₂ of 22 that is too damped to count as a plasmon. The lowest zero that is sharp, or has little loss, is the plasmon at 11.44 eV.", "Up to 8 eV, the mean ε₂ of the transitions between bands has local peaks of 15 at 0.6 eV, 19 at 1.7 eV and 14 at 3.0 eV. For light polarised across c, the ε₂ of the transitions between bands is already over 1 at 0.3 eV, the lowest energy that is looked at, so no onset is given. A clear window, in which it stays under 1 just above the plasmon, is looked for only where the plasmon lies under 5 eV.", "At 633 nm, by axis, ε is −1.2 + 18i across c and 7.8 + 5.2i along c. Depending on the polarisation, it reflects 53% across c and 28% along c, a contrast of 25 points.", "Between 0.5 and 5 eV, a small sphere of it in water absorbs with its most prominent peak at 2.20 eV, where its cross-section for each volume is 15 μm² per μm³ and ε is 0.80 + 9.9i for the polarisation that absorbs most. By 5 eV that cross-section has risen further, to 68. The sphere's plasmon needs ε₁ near −3.5 and a small ε₂.", "From 4.19 eV to 6.22 eV, ε₁ is negative for one polarisation and positive for another, and that is the widest of several such stretches. But to count as hyperbolic it has to be larger in size than ε₂ in both, and no such range is 0.05 eV wide. Within that stretch it comes nearest at 5.56 eV, where ε is −2.5 + 4.0i across c and 4.2 + 5.9i along c."]}, "run_times": {"this_property": ["r²SCAN+rVV10 single point with independent-particle optics (6 atoms, 405 k-points, 63 empty bands, k·p interpolation between the k-points): 62 min on 4 vCPUs (Intel Xeon)."]}}